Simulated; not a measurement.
{"formula": "SrAg2SnSi", "space_group": "I4mm", "property": "plasma frequency and Fermi velocity", "method": {"name": "r²SCAN", "program": "The DFT code and BoltzTraP2 26.3.1", "known_error": "In our tests on 28 metals, its plasma frequencies missed the measured ones by 13% in the median and were mostly too high, most of all in the magnets Fe and FeSn, at 1.7 and 2.6 times the measured."}, "notes": ["BoltzTraP2 interpolated the bands from 180 irreducible k-points. The sums over the Fermi surface are at 300 K, without spin–orbit coupling. The plasma frequency is Drude's, unscreened. All electrons are taken to have one mean free path λ, which isn't calculated. Correlations that make electrons heavier are left out."], "values": {"plasma_frequency_eV": 5.34, "rms_fermi_velocity_1e5_m_per_s": 9.14, "resistivity_times_mean_free_path_1e-16_ohm_m2": 16.0, "lowest_plasma_frequency_eV": 4.9, "highest_plasma_frequency_eV": 6.12, "resistivity_times_mean_free_path_along_best_axis_1e-16_ohm_m2": 12.6, "resistivity_times_mean_free_path_along_worst_axis_1e-16_ohm_m2": 18.6}, "structure": {"cell": {"a": 4.526, "c": 11.129}, "sites": [["Sr", "2a", 0, 0, 0], ["Ag", "4b", 0, 0.5, 0.2322], ["Sn", "2a", 0, 0, 0.3827], ["Si", "2a", 0, 0, 0.6165]], "relaxed_in": "r²SCAN", "starting_structure": "a calculated one from the Open Quantum Materials Database"}, "ground_state": {"method": "r²SCAN", "program": "dft", "energy_above_hull_meV_per_atom": 26, "magnetic_order": "none"}, "notes_on_the_results": {"notes": ["The plasma frequency is 4.90 eV in the ab plane and 6.12 along c, with a root mean square of 5.34. On their own k-mesh, these sums have 0.30 states per eV and atom at the Fermi level.", "The resistivity times λ is 18.6 × 10⁻¹⁶ Ω m² in the ab plane and 12.6 along c, with a harmonic mean of 16.0."]}, "run_times": {"this_property": ["r²SCAN single point with band energies, 3 runs (5 atoms, 400 k-points): from 13 s (bands at 66 k-points) to 42 s (bands at 320 k-points) on 4 vCPUs (AMD EPYC), summing to 76 s.", "BoltzTraP2, band interpolation and Boltzmann transport, 2 runs (5 atoms, 3 bands): 10 s (180 irreducible k-points) and 11 s (66 irreducible k-points) on 4 vCPUs (AMD EPYC).", "Together these used 6.5 vCPU-minutes."]}}